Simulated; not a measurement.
{"formula": "RbK2AgF4", "space_group": "Cmcm", "property": "orbital make-up of the electronic states", "method": {"name": "r²SCAN, with Löwdin's projections of the states", "program": "our DFT code", "known_error": "In our tests on 61 crystals, our DFT code and VASP agreed within 0.05 eV on a centre and 1 point on a share nine times in ten, but another choice of orbitals often changes a share by 10 to 60% of itself, and typically moves a centre by 0.1 eV, or by 0.3 for an early metal's d and 0.7 for a metal's p."}, "notes": ["Our DFT code projects the states on free atoms' orbitals, made orthogonal by Löwdin's method, and our own script averages over energy, so counts and shares are approximate.", "A shell's centre is the mean energy of the middle 80% of its filled states, over all its element's atoms, and its marks are the means around their 10% and 90% points. Its count includes its share of the bonds, so a formally empty shell has one too.", "What a shell has below the lowest energy that is counted, as in the 2s bands of N, O and F, is left out, so its count can be short.", "Energies are from the valence-band top, and states are counted down to −12 eV, or −17 for Rb 4p and K 3p. A shell may have gaps between its marks, so its centre is a mean and needn't be a level. Weight in a distant band can pull a mark far out, and the centre too.", "The shares of the highest filled and the lowest empty state are means over any states that are degenerate with them. Those within 0.3 eV can differ, since a flatter band nearby can outweigh that state.", "These states are calculated without spin–orbit coupling, which would split Rb 4p.", "The remaining notes are on the crystal's structure and ground state.", "r²SCAN puts Cu's and Ag's filled d levels too high, so such a compound's gap is typically 1 to 2 eV too narrow, and can close."], "caution": "Some of these results are doubtful; see the notes after them.", "values": {"filled_shells": {"Rb 4p": {"electrons_per_atom": 6.0, "centre_eV": -9.01, "lower_mark_eV": -9.2, "upper_mark_eV": -8.8}, "K 3p": {"electrons_per_atom": 6.0, "centre_eV": -11.25, "lower_mark_eV": -11.4, "upper_mark_eV": -11.1}, "Ag 4d": {"electrons_per_atom": 9.9, "centre_eV": -1.12, "lower_mark_eV": -3.3, "upper_mark_eV": -0.2}, "F 2p": {"electrons_per_atom": 5.8, "centre_eV": -2.25, "lower_mark_eV": -3.4, "upper_mark_eV": -1.0}}, "shares_within_0.3_eV_of_the_valence_band_top_percent": {"Ag 4d": 68, "F 2p": 31, "the rest": 2}, "shares_within_0.3_eV_of_the_conduction_band_bottom_percent": {"F 2p": 7, "the rest": 92}, "shares_of_the_highest_filled_state_percent": {"Ag 4d": 69, "F 2p": 30, "the rest": 1}, "shares_of_the_lowest_empty_state_percent": {"F 2p": 6, "the rest": 94}}, "structure": {"cell": {"a": 3.806, "b": 12.881, "c": 12.827}, "sites": [["Rb", "4c", 0, 0.1279, 0.25], ["K", "8f", 0, 0.3722, 0.0426], ["Ag", "4c", 0, 0.865, 0.25], ["F", "4a", 0, 0, 0], ["F", "4c", 0, 0.4649, 0.25], ["F", "8f", 0, 0.2585, 0.6222]], "relaxed_in": "r²SCAN", "starting_structure": "a calculated one from the Alexandria database"}, "ground_state": {"method": "r²SCAN", "program": "our DFT code", "energy_above_hull_meV_per_atom": 58, "magnetic_order": "none"}, "notes_on_the_results": {"notes": ["The highest energy at which Rb 4p holds most of the states is −8.64 eV, and the next band begins 4.85 eV above that. The highest energy at which K 3p holds most of the states is −11.04 eV, and the next band begins 1.75 eV above that.", "The rest of the states lies in shells that aren't named, such as most elements' outer s, or in no orbital, as between the atoms. At the conduction-band bottom it is so large that the named shells are a poor description. Most metals' empty p shells aren't projected on, so their neighbours' counts and shares take in part of that weight."]}, "run_times": {"this_property": ["Our DFT code, r²SCAN single point with density of states (16 atoms, 147 k-points, 1,125-point k-mesh for the density of states): 30 s on 16 vCPUs (Intel Xeon)."]}}